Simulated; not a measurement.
{"formula": "HfS2", "space_group": "P-3m1", "property": "point defect", "of": {"defect": "P on S's site"}, "method": {"name": "r²SCAN+rVV10 supercell at one k-point, searched from several starting structures in PBEsol, corrected for its size, and set against HSE06's band edges, with the energies of the states that are stable or nearly so from a larger supercell of 108 atoms", "program": "VASP 6.6.1, with our DFT code for the band edges and the permittivity, and pydefect 0.10.1 for the correction", "known_error": "Twenty-four acceptors' levels were 0.26 eV from measured ones on average, and mostly too deep; formation energies were 0.5 eV off for Schottky and Frenkel pairs, nearly all in halides, and a like calculation of neutral oxygen vacancies was 0.8 eV off; those tests had no larger supercell, with which 21 acceptors' error fell from 0.22 to 0.16 eV."}, "notes": ["Charges from +3 to −1 were calculated, in a supercell of 54 atoms whose images lie 10.9 Å apart. There, at one mean-value k-point, away from Γ, VASP relaxed 22 defect structures with PBEsol, and then, with r²SCAN+rVV10, the best at each charge that the defect held. A relaxation stops, often at its first step in the second functional, once it is predicted to gain under 4 meV more in the first or 8 meV in the second, and that gain is counted. One that runs out of steps may have up to 50 meV left. The size correction (after Kumagai and Oba) uses a static permittivity of 5 to 36 by axis.", "Only the nearest neighbours are listed, so longer bonds may be left out.", "The remaining notes are on the crystal's structure and ground state.", "The gap in r²SCAN+rVV10 is typically 20 to 30% too narrow, by our tests."], "caution": "Some of these results are doubtful; see the notes after them.", "values": {"host_band_gap_eV": 1.86, "stable_charges": null, "transition_levels": [{"charges": "+3/+1", "above_valence_band_eV": null, "below_conduction_band_eV": null}, {"charges": "+1/0", "above_valence_band_eV": null, "below_conduction_band_eV": null}, {"charges": "0/-1", "above_valence_band_eV": 0.59, "below_conduction_band_eV": 1.27}], "formation_energy_with_fermi_level_at_valence_band_top_eV": {"+3": 0.91, "+2": 1.32, "+1": null, "0": 1.9, "-1": 2.49}, "formation_energy_with_fermi_level_in_mid_gap_eV": 1.56, "growth_for_these_energies": {"favours_the_defect": "most", "chemical_potentials_from_elements_at_0_K_eV": {"P": -0.43, "S": -1.47}, "in_equilibrium_with": ["solid HfPS from Alexandria"]}, "unpaired_electrons": {"+3": 0, "+1": 0, "0": 1, "-1": 0}, "capture_of_a_carrier": {"charge_before": 0, "captures": "electron", "zero_phonon_line_eV": 1.27, "relaxation_energy_eV": 0.5, "mean_phonon_energy_meV": 25, "huang_rhys_factor": 20.1, "classical_barrier_to_nonradiative_capture_eV": 0.3, "emission_peak_if_radiative_eV": 0.77, "emission_width_at_300_K_eV": 0.39}}, "structure": {"cell": {"a": 3.63, "c": 5.88}, "sites": [["Hf", "1a", 0, 0, 0], ["S", "2d", "1/3", "2/3", 0.2445]], "relaxed_in": "r²SCAN+rVV10", "starting_structure": "a calculated one from the Materials Project"}, "ground_state": {"method": "r²SCAN+rVV10", "program": "our DFT code", "energy_above_hull_meV_per_atom": 0, "magnetic_order": "none"}, "notes_on_the_results": {"notes": ["Aligned by the mean electrostatic potential, HSE06's valence-band top lies 0.30 eV below r²SCAN+rVV10's, and its conduction-band bottom 0.20 eV above r²SCAN+rVV10's, whose gap is 1.35 eV with the supercell's settings. These values leave out spin–orbit coupling, which hardly changes the ground state's gap. Unless it is said below, a deep level stays put while those edges move, so its depth changes by that edge's shift.", "With r²SCAN+rVV10, VASP also relaxed the states that are stable or nearly so in a larger supercell, of 108 atoms whose images lie 13.9 Å apart, and corrected them likewise. That changed their energies by +0.51 eV at +3, +0.37 eV at +2, +0.18 eV at +1, −0.05 eV at 0, −0.02 eV at 0 with the hole trapped and −0.09 eV at −1. The results include those changes, while the structures, the relaxation that follows a capture and any other state's energy are the first cell's. Counting from the valence-band top, the first cell alone gave (+3/0) at 0.51 eV; (0/−1) at 0.63 eV. Not all of that is settled. A still larger cell might move (+3/0) by up to as much again, either way.", "At a charge of −1, it has 3 Hf at 2.51 Å, where S had 3 Hf at 2.54 Å. At a charge of 0, with one unpaired electron and 46% of the atoms' spin on one P, it has 3 Hf at 2.58 Å, where S had 3 Hf at 2.54 Å. At a charge of +3, it has 2 S at 2.14 to 2.17 Å and 1 Hf at 2.71 Å, where S had 3 Hf at 2.54 Å, and lies 1.7 Å off the site.", "At a charge of +1 it or the atoms near it can rearrange, but the best such structure that was found misses being stable by 0.18 eV where it comes nearest: it has 1 S at 2.21 Å and 2 Hf at 2.67 Å, where S had 3 Hf at 2.54 Å, and lies 0.6 Å off the site, and one S atom has moved 1.0 Å towards the defect's site.", "At a charge of 0 the defect can capture an electron from the conduction-band bottom, which frees 1.27 eV. The atoms then move, by 3.0 amu^½ Å in mass-weighted distance, and give 0.50 eV to phonons, so the emission peaks at 0.77 eV. Of that relaxation, 0.19 eV is the correction for the cell's size, mostly for the ions' polarisation beyond it. The motion and its forces are only those within the cell. By the forces that set off that motion, the phonons' mean energy is 25 meV, and so the Huang–Rhys factor is 20. That makes the band 0.26 eV wide at half its height in the cold, and 0.39 eV at 300 K. The two states' parabolas cross 0.30 eV up, which is the classical barrier to capture without light. Any error in HSE06's gap passes into these energies. Stiff modes rule the phonons' mean energy, so the Huang–Rhys factor is a lower bound. In our tests in GaN, this method's emission peaks were 0.15 to 0.9 eV too low.", "The closed shell at a charge of +1 came out unstable beside a stable open one, from whose structure it wasn't started. So a lower form or spin of it may have been missed, and its energy and levels aren't settled.", "These numbers aren't settled, and are only for information. The charges that came out stable are +3, 0 and −1. With the Fermi level at the valence-band top, the formation energy came out at 1.75 eV at a charge of +1. Counted from the valence-band top, the runs put the level (+3/0) at 0.33 eV.", "The remaining notes are on the crystal's structure and ground state.", "Only estimates put some other structures of this formula higher, so one may still be lower. They rest on stored DFT results in our DFT code's r²SCAN, shifted by a fit to the scale of our DFT code's r²SCAN+rVV10. Only the shift depends on structures that a learned potential relaxed."]}, "run_times": {"this_property": ["Our DFT code, r²SCAN single point, 2 runs (3 atoms): 3 s (196 k-points) and 5 s (700 k-points) on 4 vCPUs (AMD EPYC).", "Our DFT code, r²SCAN single point with band energies, 3 runs (3 atoms): from 4 s (320 k-points, bands at 4 k-points) to 6 s (196 k-points, bands at 119 k-points) on 4 vCPUs (AMD EPYC), summing to 15 s.", "Our DFT code, HSE06 single point with band energies (3 atoms, 288 k-points, bands at 4 k-points): 27 s on 16 vCPUs (AMD EPYC).", "Our DFT code, r²SCAN DFPT Γ-point phonons, permittivity and Born charges with their ground state (3 atoms, 288 k-points, 288-point k-mesh for the density and further k-points of its own for the field's response): 22 s on 4 vCPUs (AMD EPYC).", "pydefect, finite-size charge corrections, 36 runs: 2 to 5 s each on 4 vCPUs, summing to 1.9 min.", "Its runs, timed or not, include those on the perfect crystal, and any on an element, but not those behind its hull of competing phases."]}}